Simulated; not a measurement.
{"material": "amorphous Si₁O₁.₄₅N₀.₃₆ on Ge", "family": "amorphous insulators on silicon, germanium and other cubic channels", "design": {"channel": "Ge", "host": "Si", "guest": null, "share": 0.1, "nitrogen": 0.2}, "what": "one periodic stack of amorphous Si₁O₁.₄₅N₀.₃₆ and Ge(001), with two interfaces", "formula": "Ge88N22O87Si52", "method": "A stack is periodic, with two abrupt interfaces on Ge(001), and has no native oxide, interlayer, hydrogen or fixed charge. The insulator has just enough extra anions to take the electrons of the faces' cut bonds. The insulator was melted and quenched between the faces by the learned potential PET-MAD, with every mass set to 25 u, under restraints that keep the channel whole, its back bonds free of anions, the anions apart and the film unpolarised. Then r²SCAN relaxed it for up to about eight steps at one k-point, with the channel's inner planes held, and lined up the two sides by the potentials at their atoms. The insulator's edges are medians over 6 cells of the glass alone, which PET-MAD quenched and r²SCAN relaxed. They are from PBE0 with 1/ε∞ of exact exchange, in one snapshot of PET-MAD's zero-point and 300 K vibrations. The channel's edges are HSE06's at r²SCAN's lattice, with the valence edge raised as spin–orbit coupling raises r²SCAN's. The code is our DFT code, but for the channel's lattice and spin–orbit shift and the glass's ε∞, which are VASP's.", "check_against_measurements": {"summary": "This method failed its check, against internal photoemission from one group on 12 channels and photoemission from seven groups on silicon. Between channels, a change in the insulator's conduction edge over the channel's valence edge was 0.68 eV off (root mean square), where 0.5 was allowed and predicting no change gives 0.70. A change of insulator was 0.69 eV off for electrons, against 0.64, and 0.87 for holes, against 0.92. Without silica, both were about twice as far off as predicting no change. Against internal photoemission, the conduction edges of insulators other than silica lay 0.5 eV too low on silicon, on average, and 0.5 eV too high on germanium. Barriers for holes were 0.7 eV too high on average, and Al₂O₃'s and HfO₂'s on silicon 0.9 to 2.3 eV too high. Nine of the alloy channels weren't compared, SiGe among them. The channel's gap, which the barrier for electrons subtracts, is unchecked, as are the density, the permittivity and the bonds.", "properties": {}}, "caveats": ["The potential feels no long-range field, and it sets where the ions near the interface end up, and so the interface's dipole. Melting eight pairs again in r²SCAN moved their mean barriers by up to 0.7 eV, and the standard errors leave that out.", "A stack has a gap if r²SCAN gives it over 0.3 eV at its one k-point. The others are averaged in, and the mean is unsound if they are the majority.", "By our own rule, a cell is partly crystallised if its cations' strongest Bragg peak is over half a perfect crystal's. Glassy ones have 0.15 to 0.4 of it, and some lie between.", "The hybrid's gaps of these glasses can miss those of real films by about 2 eV either way. Silica's is 9.9 eV against a measured 8.9 (Afanas'ev and Stesmans, 2000)."], "this_stack": {"electron_barrier_ev": 3.529, "hole_barrier_ev": 3.253, "r2scan_gap_at_one_k_point_ev": 0.407}, "mean_of_all_stacks": {"electron_barrier_ev": null, "hole_barrier_ev": null, "percent_with_a_gap": 10.0}, "partly_crystallised": false, "strongest_bragg_peak_of_the_cations": 0.178, "mean_atom_of_the_channel_faces": {"bonds_to_insulator_anions": 1.875, "bonds_to_insulator_cations": 0.125, "bonds_along_the_face": 0.125, "share_with_under_four_bonds": 0.062}, "largest_force_left_ev_angstrom": 0.093, "quench_ps": 13.8, "structure_from_learned_potential": {"lattice_angstrom": [[11.361, 0.0, 0.0], [0.0, 11.361, 0.0], [0.0, 0.0, 32.797]], "sites_fractional": [["Ge", 0.0269, 0.0044, 0.4265], ["Ge", 0.3137, 0.2444, 0.4289], ["Ge", 0.9949, 0.5265, 0.4469], ["Ge", 0.2801, 0.7804, 0.4269], ["Ge", 0.5272, 0.9671, 0.4232], ["Ge", 0.716, 0.1988, 0.4413], ["Ge", 0.4321, 0.4336, 0.4305], ["Ge", 0.8266, 0.8077, 0.4681], ["Ge", 0.1493, 0.3521, 0.3965], ["Ge", 0.4031, 0.1041, 0.3838], ["Ge", 0.139, 0.8787, 0.3809], ["Ge", 0.3732, 0.6123, 0.3904], ["Ge", 0.6246, 0.3661, 0.3979], ["Ge", 0.8706, 0.1212, 0.3926], ["Ge", 0.6589, 0.8383, 0.3842], ["Ge", 0.834, 0.6692, 0.395], ["Ge", 0.9973, 0.2504, 0.3507], ["Ge", 0.2579, 0.0068, 0.3422], ["Ge", 0.9957, 0.749, 0.3472], ["Ge", 0.2425, 0.4959, 0.3474], ["Ge", 0.5086, 0.2555, 0.346], ["Ge", 0.753, 0.9978, 0.3457], ["Ge", 0.4987, 0.7423, 0.3463], ["Ge", 0.7467, 0.5026, 0.3517], ["Ge", 0.125, 0.125, 0.3031], ["Ge", 0.375, 0.375, 0.3031], ["Ge", 0.125, 0.625, 0.3031], ["Ge", 0.375, 0.875, 0.3031], ["Ge", 0.625, 0.125, 0.3031], ["Ge", 0.875, 0.375, 0.3031], ["Ge", 0.625, 0.625, 0.3031], ["Ge", 0.875, 0.875, 0.3031], ["Ge", 0.0, 0.0, 0.2598], ["Ge", 0.25, 0.25, 0.2598], ["Ge", 0.0, 0.5, 0.2598], ["Ge", 0.25, 0.75, 0.2598], ["Ge", 0.5, 0.0, 0.2598], ["Ge", 0.75, 0.25, 0.2598], ["Ge", 0.5, 0.5, 0.2598], ["Ge", 0.75, 0.75, 0.2598], ["Ge", 0.125, 0.375, 0.2165], ["Ge", 0.375, 0.125, 0.2165], ["Ge", 0.125, 0.875, 0.2165], ["Ge", 0.375, 0.625, 0.2165], ["Ge", 0.625, 0.375, 0.2165], ["Ge", 0.875, 0.125, 0.2165], ["Ge", 0.625, 0.875, 0.2165], ["Ge", 0.875, 0.625, 0.2165], ["Ge", 0.0, 0.25, 0.1732], ["Ge", 0.25, 0.0, 0.1732], ["Ge", 0.0, 0.75, 0.1732], ["Ge", 0.25, 0.5, 0.1732], ["Ge", 0.5, 0.25, 0.1732], ["Ge", 0.75, 0.0, 0.1732], ["Ge", 0.5, 0.75, 0.1732], ["Ge", 0.75, 0.5, 0.1732], ["Ge", 0.125, 0.125, 0.1299], ["Ge", 0.375, 0.375, 0.1299], ["Ge", 0.125, 0.625, 0.1299], ["Ge", 0.375, 0.875, 0.1299], ["Ge", 0.625, 0.125, 0.1299], ["Ge", 0.875, 0.375, 0.1299], ["Ge", 0.625, 0.625, 0.1299], ["Ge", 0.875, 0.875, 0.1299], ["Ge", 0.0028, 0.9959, 0.0832], ["Ge", 0.2476, 0.2506, 0.0858], ["Ge", 0.0015, 0.4977, 0.0851], ["Ge", 0.2533, 0.7526, 0.085], ["Ge", 0.4988, 0.0055, 0.0848], ["Ge", 0.7565, 0.245, 0.088], ["Ge", 0.501, 0.5008, 0.089], ["Ge", 0.7549, 0.7551, 0.0861], ["Ge", 0.1168, 0.3622, 0.0394], ["Ge", 0.3895, 0.1515, 0.0414], ["Ge", 0.147, 0.8886, 0.0377], ["Ge", 0.3875, 0.6267, 0.0445], ["Ge", 0.6431, 0.3879, 0.0515], ["Ge", 0.8661, 0.1203, 0.0405], ["Ge", 0.6378, 0.8893, 0.0432], ["Ge", 0.8857, 0.6349, 0.0428], ["Ge", 0.0062, 0.2053, 0.9914], ["Ge", 0.2627, 0.048, 0.9926], ["Ge", 0.0438, 0.7263, 0.001], ["Ge", 0.2457, 0.5066, 0.0041], ["Ge", 0.5212, 0.2959, 0.0015], ["Ge", 0.7014, 0.054, 0.9944], ["Ge", 0.5507, 0.7239, 0.0087], ["Ge", 0.7536, 0.5098, 0.0049], ["O", 0.8449, 0.356, 0.7019], ["O", 0.876, 0.6797, 0.5827], ["N", 0.9382, 0.7225, 0.5046], ["O", 0.8082, 0.2826, 0.5705], ["Si", 0.1645, 0.9865, 0.7819], ["Si", 0.5048, 0.9692, 0.7893], ["Si", 0.1703, 0.7943, 0.9281], ["N", 0.3771, 0.5784, 0.7396], ["Si", 0.4278, 0.759, 0.9323], ["O", 0.18, 0.4505, 0.5297], ["O", 0.0945, 0.6115, 0.5831], ["O", 0.1333, 0.6083, 0.0178], ["O", 0.0481, 0.7702, 0.838], ["O", 0.7168, 0.0344, 0.9414], ["O", 0.2273, 0.9911, 0.7381], ["Si", 0.2285, 0.3978, 0.4868], ["N", 0.8496, 0.9012, 0.8175], ["O", 0.7539, 0.6741, 0.648], ["Si", 0.6795, 0.1231, 0.9036], ["N", 0.6855, 0.1198, 0.6901], ["O", 0.0686, 0.7103, 0.9471], ["O", 0.3226, 0.0225, 0.5033], ["Si", 0.2973, 0.2425, 0.685], ["Si", 0.1801, 0.4336, 0.9141], ["O", 0.4927, 0.7388, 0.6802], ["Si", 0.9992, 0.4132, 0.8567], ["O", 0.8022, 0.883, 0.5547], ["Si", 0.5874, 0.4794, 0.5665], ["O", 0.8027, 0.7579, 0.7203], ["N", 0.0271, 0.9326, 0.7755], ["Si", 0.062, 0.7727, 0.4764], ["O", 0.9895, 0.0597, 0.6874], ["O", 0.2318, 0.8995, 0.8141], ["O", 0.4591, 0.6176, 0.9292], ["N", 0.6332, 0.6014, 0.9838], ["O", 0.8052, 0.4103, 0.9655], ["O", 0.3546, 0.4673, 0.4779], ["O", 0.2729, 0.4612, 0.603], ["O", 0.6959, 0.4037, 0.8122], ["N", 0.6771, 0.5144, 0.9071], ["Si", 0.6117, 0.319, 0.7848], ["N", 0.4086, 0.8751, 0.4461], ["Si", 0.0162, 0.938, 0.6616], ["O", 0.3359, 0.1986, 0.8688], ["Si", 0.7314, 0.2676, 0.6953], ["O", 0.9461, 0.2328, 0.6334], ["N", 0.7754, 0.275, 0.4824], ["O", 0.5424, 0.1301, 0.8895], ["O", 0.6096, 0.0781, 0.4507], ["O", 0.8884, 0.3966, 0.8886], ["O", 0.1105, 0.8583, 0.6861], ["O", 0.1253, 0.093, 0.8869], ["Si", 0.4683, 0.8496, 0.6473], ["O", 0.9314, 0.5769, 0.7051], ["O", 0.9341, 0.4501, 0.8137], ["Si", 0.0587, 0.2174, 0.8011], ["O", 0.5153, 0.3979, 0.9578], ["O", 0.4312, 0.0498, 0.8205], ["O", 0.7781, 0.5558, 0.7631], ["Si", 0.0294, 0.0214, 0.9151], ["O", 0.7968, 0.5995, 0.842], ["O", 0.2983, 0.0921, 0.9413], ["N", 0.6945, 0.2498, 0.7482], ["O", 0.1224, 0.0786, 0.4612], ["O", 0.2965, 0.7802, 0.9518], ["O", 0.7196, 0.2961, 0.6455], ["Si", 0.6753, 0.0201, 0.651], ["Si", 0.2296, 0.8149, 0.665], ["O", 0.5146, 0.6007, 0.5514], ["O", 0.7042, 0.1115, 0.5362], ["Si", 0.3432, 0.8843, 0.4933], ["O", 0.7212, 0.2596, 0.91], ["O", 0.5122, 0.8153, 0.9667], ["N", 0.3437, 0.9093, 0.6707], ["O", 0.9348, 0.1443, 0.8028], ["Si", 0.391, 0.4266, 0.6282], ["Si", 0.2399, 0.1665, 0.9037], ["O", 0.0652, 0.4071, 0.6895], ["N", 0.0525, 0.8483, 0.5608], ["N", 0.0677, 0.0219, 0.6206], ["Si", 0.5649, 0.7949, 0.8582], ["O", 0.0696, 0.3005, 0.761], ["Si", 0.1561, 0.7432, 0.5779], ["Si", 0.966, 0.8157, 0.8015], ["Si", 0.8658, 0.6463, 0.7406], ["O", 0.5433, 0.8543, 0.8145], ["O", 0.3731, 0.2987, 0.6483], ["O", 0.9256, 0.9432, 0.8944], ["O", 0.6188, 0.0409, 0.7753], ["O", 0.9737, 0.1186, 0.9462], ["N", 0.1015, 0.4953, 0.8799], ["O", 0.706, 0.5264, 0.5881], ["O", 0.9516, 0.6992, 0.7745], ["Si", 0.2121, 0.5378, 0.5675], ["O", 0.3734, 0.1315, 0.7019], ["O", 0.4425, 0.9403, 0.7462], ["O", 0.5668, 0.6519, 0.8527], ["Si", 0.137, 0.3957, 0.7325], ["Si", 0.6965, 0.6352, 0.8737], ["O", 0.5977, 0.1687, 0.9851], ["O", 0.1439, 0.5257, 0.7545], ["O", 0.5001, 0.4154, 0.598], ["Si", 0.1893, 0.7781, 0.8356], ["Si", 0.904, 0.0138, 0.7863], ["O", 0.2481, 0.6752, 0.8088], ["O", 0.265, 0.6852, 0.6803], ["O", 0.8231, 0.0318, 0.747], ["Si", 0.7726, 0.3934, 0.9165], ["O", 0.7104, 0.8974, 0.6725], ["O", 0.6241, 0.3705, 0.5359], ["Si", 0.4629, 0.1606, 0.8497], ["N", 0.2618, 0.2485, 0.485], ["Si", 0.3494, 0.9947, 0.7136], ["O", 0.1473, 0.0864, 0.5436], ["Si", 0.0469, 0.1447, 0.6514], ["Si", 0.9318, 0.4533, 0.6808], ["Si", 0.0548, 0.004, 0.5692], ["O", 0.0631, 0.2908, 0.8429], ["N", 0.2132, 0.8095, 0.48], ["N", 0.2814, 0.6698, 0.5576], ["O", 0.3206, 0.4494, 0.7953], ["O", 0.5438, 0.9703, 0.6377], ["Si", 0.3955, 0.6349, 0.6918], ["O", 0.5336, 0.2509, 0.8196], ["Si", 0.7002, 0.0998, 0.7415], ["Si", 0.2646, 0.5726, 0.7766], ["N", 0.7088, 0.7969, 0.8791], ["Si", 0.5647, 0.5287, 0.9436], ["O", 0.4239, 0.5233, 0.6624], ["O", 0.2448, 0.5052, 0.9493], ["O", 0.117, 0.9252, 0.937], ["Si", 0.209, 0.1106, 0.4992], ["N", 0.1221, 0.422, 0.4482], ["O", 0.4546, 0.7785, 0.604], ["O", 0.2056, 0.8098, 0.6169], ["Si", 0.9122, 0.7831, 0.5517], ["O", 0.517, 0.3822, 0.7544], ["O", 0.2205, 0.7692, 0.883], ["N", 0.7632, 0.0746, 0.6126], ["O", 0.1419, 0.1401, 0.0058], ["N", 0.2809, 0.3478, 0.7224], ["Si", 0.8098, 0.5898, 0.6128], ["N", 0.9729, 0.8812, 0.4554], ["O", 0.083, 0.6596, 0.4454], ["O", 0.8946, 0.491, 0.6345], ["Si", 0.8017, 0.498, 0.8073], ["Si", 0.724, 0.2606, 0.5298], ["O", 0.429, 0.821, 0.5266], ["O", 0.1631, 0.1203, 0.7989], ["Si", 0.7931, 0.0276, 0.5627], ["O", 0.7372, 0.0445, 0.8667], ["O", 0.9305, 0.0604, 0.5535], ["Si", 0.7971, 0.789, 0.6725], ["Si", 0.8046, 0.9165, 0.8671], ["O", 0.9148, 0.8436, 0.6514], ["O", 0.169, 0.2029, 0.6668], ["Si", 0.4255, 0.7141, 0.5602], ["Si", 0.3851, 0.4272, 0.7506], ["O", 0.1963, 0.2947, 0.9219], ["Si", 0.8098, 0.224, 0.6153], ["O", 0.4579, 0.8259, 0.8898]]}, "structure_after_r2scan": {"lattice_angstrom": [[11.361, 0.0, 0.0], [0.0, 11.361, 0.0], [0.0, 0.0, 32.797]], "sites_fractional": [["Ge", 0.0214, 0.9973, 0.4279], ["Ge", 0.3042, 0.2385, 0.4295], ["Ge", 0.9847, 0.5259, 0.4526], ["Ge", 0.2762, 0.7782, 0.4284], ["Ge", 0.5226, 0.9619, 0.4235], ["Ge", 0.7091, 0.1916, 0.4425], ["Ge", 0.4216, 0.4275, 0.4319], ["Ge", 0.8239, 0.7959, 0.468], ["Ge", 0.1425, 0.3522, 0.3977], ["Ge", 0.3984, 0.0998, 0.3848], ["Ge", 0.134, 0.8726, 0.3807], ["Ge", 0.3732, 0.6128, 0.3904], ["Ge", 0.6206, 0.3668, 0.3963], ["Ge", 0.8693, 0.1176, 0.3914], ["Ge", 0.6579, 0.8354, 0.3856], ["Ge", 0.8296, 0.6676, 0.3963], ["Ge", 0.9963, 0.2506, 0.3506], ["Ge", 0.2538, 0.0031, 0.3429], ["Ge", 0.9892, 0.7437, 0.3479], ["Ge", 0.242, 0.4938, 0.3482], ["Ge", 0.5043, 0.2514, 0.3465], ["Ge", 0.7477, 0.9947, 0.3458], ["Ge", 0.4983, 0.7433, 0.3463], ["Ge", 0.7479, 0.5032, 0.3512], ["Ge", 0.125, 0.125, 0.3031], ["Ge", 0.375, 0.375, 0.3031], ["Ge", 0.125, 0.625, 0.3031], ["Ge", 0.375, 0.875, 0.3031], ["Ge", 0.625, 0.125, 0.3031], ["Ge", 0.875, 0.375, 0.3031], ["Ge", 0.625, 0.625, 0.3031], ["Ge", 0.875, 0.875, 0.3031], ["Ge", 0.0, 0.0, 0.2598], ["Ge", 0.25, 0.25, 0.2598], ["Ge", 0.0, 0.5, 0.2598], ["Ge", 0.25, 0.75, 0.2598], ["Ge", 0.5, 0.0, 0.2598], ["Ge", 0.75, 0.25, 0.2598], ["Ge", 0.5, 0.5, 0.2598], ["Ge", 0.75, 0.75, 0.2598], ["Ge", 0.125, 0.375, 0.2165], ["Ge", 0.375, 0.125, 0.2165], ["Ge", 0.125, 0.875, 0.2165], ["Ge", 0.375, 0.625, 0.2165], ["Ge", 0.625, 0.375, 0.2165], ["Ge", 0.875, 0.125, 0.2165], ["Ge", 0.625, 0.875, 0.2165], ["Ge", 0.875, 0.625, 0.2165], ["Ge", 0.0, 0.25, 0.1732], ["Ge", 0.25, 0.0, 0.1732], ["Ge", 0.0, 0.75, 0.1732], ["Ge", 0.25, 0.5, 0.1732], ["Ge", 0.5, 0.25, 0.1732], ["Ge", 0.75, 0.0, 0.1732], ["Ge", 0.5, 0.75, 0.1732], ["Ge", 0.75, 0.5, 0.1732], ["Ge", 0.125, 0.125, 0.1299], ["Ge", 0.375, 0.375, 0.1299], ["Ge", 0.125, 0.625, 0.1299], ["Ge", 0.375, 0.875, 0.1299], ["Ge", 0.625, 0.125, 0.1299], ["Ge", 0.875, 0.375, 0.1299], ["Ge", 0.625, 0.625, 0.1299], ["Ge", 0.875, 0.875, 0.1299], ["Ge", 0.0017, 0.9962, 0.0834], ["Ge", 0.2442, 0.2503, 0.0855], ["Ge", 0.0002, 0.4981, 0.085], ["Ge", 0.2524, 0.7507, 0.085], ["Ge", 0.4973, 0.0062, 0.0854], ["Ge", 0.7547, 0.2449, 0.0886], ["Ge", 0.4994, 0.5021, 0.0895], ["Ge", 0.7534, 0.7552, 0.0865], ["Ge", 0.1108, 0.3601, 0.0391], ["Ge", 0.3838, 0.1478, 0.041], ["Ge", 0.143, 0.885, 0.0379], ["Ge", 0.3837, 0.623, 0.0438], ["Ge", 0.6391, 0.3858, 0.0525], ["Ge", 0.8583, 0.1161, 0.0411], ["Ge", 0.6313, 0.885, 0.0437], ["Ge", 0.8789, 0.6313, 0.0427], ["Ge", 0.9985, 0.1983, 0.9933], ["Ge", 0.2547, 0.0418, 0.9935], ["Ge", 0.0378, 0.7238, 0.0032], ["Ge", 0.2373, 0.5042, 0.005], ["Ge", 0.5176, 0.2901, 0.0037], ["Ge", 0.6955, 0.0465, 0.9954], ["Ge", 0.5445, 0.7209, 0.0088], ["Ge", 0.746, 0.5061, 0.0052], ["O", 0.8281, 0.3512, 0.7032], ["O", 0.8625, 0.6686, 0.5823], ["N", 0.9338, 0.7128, 0.5052], ["O", 0.7944, 0.273, 0.572], ["Si", 0.1505, 0.9751, 0.7831], ["Si", 0.4925, 0.9597, 0.7905], ["Si", 0.1589, 0.7891, 0.9298], ["N", 0.3619, 0.5668, 0.7421], ["Si", 0.4165, 0.7533, 0.9335], ["O", 0.1705, 0.4433, 0.5304], ["O", 0.082, 0.6021, 0.5839], ["O", 0.1325, 0.6113, 0.0205], ["O", 0.0331, 0.7611, 0.8399], ["O", 0.7037, 0.0251, 0.9422], ["O", 0.2146, 0.98, 0.7397], ["Si", 0.2177, 0.3915, 0.4872], ["N", 0.8356, 0.8914, 0.8192], ["O", 0.7418, 0.6638, 0.6484], ["Si", 0.6656, 0.1145, 0.9047], ["N", 0.6711, 0.1089, 0.6915], ["O", 0.0584, 0.7045, 0.9493], ["O", 0.3182, 0.0176, 0.5052], ["Si", 0.2824, 0.2319, 0.686], ["Si", 0.1649, 0.4269, 0.9156], ["O", 0.4773, 0.7265, 0.6821], ["Si", 0.9843, 0.4034, 0.8574], ["O", 0.7919, 0.8732, 0.5553], ["Si", 0.5742, 0.4695, 0.568], ["O", 0.792, 0.7492, 0.7206], ["N", 0.0129, 0.9225, 0.777], ["Si", 0.058, 0.7674, 0.4774], ["O", 0.9738, 0.0483, 0.6878], ["O", 0.2178, 0.8861, 0.8148], ["O", 0.4472, 0.6115, 0.9316], ["N", 0.625, 0.5966, 0.9844], ["O", 0.7945, 0.4039, 0.9661], ["O", 0.3427, 0.4642, 0.4781], ["O", 0.2612, 0.4542, 0.6041], ["O", 0.6795, 0.3968, 0.8129], ["N", 0.6639, 0.5061, 0.9084], ["Si", 0.5978, 0.309, 0.7857], ["N", 0.4048, 0.8709, 0.4478], ["Si", 0.0033, 0.9275, 0.662], ["O", 0.3225, 0.1907, 0.8694], ["Si", 0.7185, 0.2575, 0.6969], ["O", 0.9313, 0.2226, 0.6349], ["N", 0.7637, 0.2679, 0.4843], ["O", 0.5281, 0.1219, 0.8911], ["O", 0.6016, 0.0756, 0.4514], ["O", 0.8734, 0.385, 0.8889], ["O", 0.0954, 0.8485, 0.6877], ["O", 0.1114, 0.0884, 0.8889], ["Si", 0.4536, 0.8378, 0.6492], ["O", 0.9199, 0.5682, 0.7064], ["O", 0.9185, 0.4396, 0.8143], ["Si", 0.0446, 0.2061, 0.8024], ["O", 0.5045, 0.3926, 0.9604], ["O", 0.4184, 0.0385, 0.8223], ["O", 0.7638, 0.5489, 0.764], ["Si", 0.0158, 0.0158, 0.9167], ["O", 0.7826, 0.5904, 0.8429], ["O", 0.2884, 0.0842, 0.9419], ["N", 0.6819, 0.2398, 0.7495], ["O", 0.1253, 0.0704, 0.4596], ["O", 0.2859, 0.7772, 0.953], ["O", 0.7056, 0.2847, 0.647], ["Si", 0.6607, 0.0097, 0.6523], ["Si", 0.2145, 0.8033, 0.6671], ["O", 0.502, 0.5909, 0.5528], ["O", 0.6928, 0.1019, 0.5368], ["Si", 0.3386, 0.8795, 0.4949], ["O", 0.7072, 0.2508, 0.9116], ["O", 0.5034, 0.8113, 0.9667], ["N", 0.329, 0.8976, 0.6725], ["O", 0.9206, 0.1334, 0.8051], ["Si", 0.377, 0.4168, 0.6299], ["Si", 0.2281, 0.1597, 0.9049], ["O", 0.0505, 0.3962, 0.6908], ["N", 0.0405, 0.8391, 0.5622], ["N", 0.0564, 0.013, 0.6213], ["Si", 0.5514, 0.7854, 0.8591], ["O", 0.0536, 0.2865, 0.7616], ["Si", 0.1437, 0.7338, 0.5793], ["Si", 0.9517, 0.806, 0.8031], ["Si", 0.8535, 0.6378, 0.7417], ["O", 0.5313, 0.8435, 0.8151], ["O", 0.3564, 0.2876, 0.6487], ["O", 0.9115, 0.9383, 0.8959], ["O", 0.6064, 0.033, 0.7776], ["O", 0.9604, 0.1123, 0.9485], ["N", 0.0848, 0.4863, 0.8813], ["O", 0.6948, 0.5144, 0.5887], ["O", 0.939, 0.6895, 0.7759], ["Si", 0.2003, 0.5299, 0.5684], ["O", 0.359, 0.1209, 0.7027], ["O", 0.4311, 0.9322, 0.7472], ["O", 0.5528, 0.6423, 0.854], ["Si", 0.122, 0.3834, 0.7339], ["Si", 0.683, 0.6261, 0.8748], ["O", 0.5968, 0.165, 0.9871], ["O", 0.1288, 0.5117, 0.7569], ["O", 0.4889, 0.4079, 0.6007], ["Si", 0.1743, 0.7666, 0.8373], ["Si", 0.8898, 0.0036, 0.7879], ["O", 0.2313, 0.6599, 0.8118], ["O", 0.2493, 0.6743, 0.6831], ["O", 0.8099, 0.022, 0.7484], ["Si", 0.759, 0.3847, 0.9175], ["O", 0.6989, 0.8864, 0.6723], ["O", 0.6086, 0.359, 0.5374], ["Si", 0.4496, 0.151, 0.8508], ["N", 0.2537, 0.2427, 0.486], ["Si", 0.3359, 0.9845, 0.7149], ["O", 0.134, 0.0743, 0.5426], ["Si", 0.0323, 0.1343, 0.6524], ["Si", 0.9184, 0.4449, 0.682], ["Si", 0.043, 0.9947, 0.5699], ["O", 0.0504, 0.2823, 0.8435], ["N", 0.2083, 0.8056, 0.4812], ["N", 0.2694, 0.6623, 0.5589], ["O", 0.3071, 0.4358, 0.7971], ["O", 0.5288, 0.959, 0.64], ["Si", 0.3798, 0.6233, 0.6942], ["O", 0.5208, 0.2407, 0.8207], ["Si", 0.6869, 0.0897, 0.743], ["Si", 0.2498, 0.559, 0.7789], ["N", 0.695, 0.7875, 0.8803], ["Si", 0.5536, 0.5227, 0.9454], ["O", 0.4068, 0.51, 0.6655], ["O", 0.2295, 0.5011, 0.9503], ["O", 0.1038, 0.9195, 0.9384], ["Si", 0.2032, 0.1032, 0.4999], ["N", 0.1111, 0.4159, 0.4495], ["O", 0.4427, 0.7669, 0.6059], ["O", 0.1919, 0.7972, 0.619], ["Si", 0.9019, 0.7729, 0.5522], ["O", 0.5016, 0.3682, 0.7547], ["O", 0.2063, 0.7611, 0.8847], ["N", 0.7479, 0.0645, 0.6135], ["O", 0.1345, 0.1343, 0.0054], ["N", 0.2657, 0.3362, 0.7237], ["Si", 0.7979, 0.5797, 0.6133], ["N", 0.9673, 0.8784, 0.4585], ["O", 0.0786, 0.6562, 0.4458], ["O", 0.883, 0.4821, 0.6354], ["Si", 0.7868, 0.4894, 0.808], ["Si", 0.71, 0.2509, 0.5317], ["O", 0.4206, 0.8132, 0.5286], ["O", 0.1488, 0.1086, 0.8007], ["Si", 0.7809, 0.0174, 0.5638], ["O", 0.7221, 0.0359, 0.8676], ["O", 0.918, 0.0522, 0.5552], ["Si", 0.786, 0.7787, 0.6728], ["Si", 0.7904, 0.9081, 0.8686], ["O", 0.9034, 0.832, 0.6509], ["O", 0.1533, 0.1923, 0.6686], ["Si", 0.4137, 0.7051, 0.5617], ["Si", 0.3701, 0.415, 0.7521], ["O", 0.1879, 0.2887, 0.9236], ["Si", 0.7952, 0.2131, 0.6167], ["O", 0.4442, 0.8175, 0.8903]]}, "definitions": "The barrier for holes is the channel's valence edge less the insulator's, and that for electrons is the insulator's conduction edge less the channel's. By our own rule, the glass's valence edge passes over one filled level for every 20 anions, which in oxides usually puts it 0.2 to 0.7 eV under the highest, and with nitrogen can put it further. Its conduction edge passes over up to as many empty levels that are spread over fewer than ten atoms.", "notes_on_the_results": {"why_null": "Most of this design's stacks have no gap, so charge can cross their interfaces and pin the line-up. The mean barriers are left null, as are those of each stack with no gap."}, "run_times": ["r²SCAN and HSE06 on the channel's crystal in our DFT code (8 atoms): 44 s on 16 vCPUs (Intel Xeon).", "melt, quench and vibrations of the glass with PET-MAD, 6 runs (121 atoms): 1,526 to 1,768 s each on 4 vCPUs (Intel Xeon).", "r²SCAN relaxation of the glass in our DFT code, 6 runs (121 atoms): 119 to 493 s each on 16 vCPUs (AMD EPYC, Intel Xeon).", "levels of the glass in our DFT code, once with HSE06 and twice with dielectric-dependent PBE0, 6 runs (121 atoms): 172 to 542 s each on 16 vCPUs (AMD EPYC, Intel Xeon).", "melt and quench of the insulator on the channel with PET-MAD, 10 runs (249 atoms): 1,104 to 3,005 s each on 16 vCPUs (AMD EPYC, Intel Xeon).", "r²SCAN relaxation of the stack in our DFT code, 10 runs (249 atoms): 272 to 632 s each on 16 vCPUs (AMD EPYC, Intel Xeon)."]}